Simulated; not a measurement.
{"formula": "Nd10S19", "space_group": "P4_2/n", "property": "point defect", "of": {"defect": "N on S's site", "site": ["S", "8g", 0.0779, 0.612, 0.7501]}, "method": {"name": "HSE06 supercell at one k-point, with the atoms held where r²SCAN left them after a search in PBEsol, and corrected for its size", "program": "VASP 6.6.1, with our DFT code for the band gap and the permittivities, and pydefect 0.10.1 for the correction"}, "notes": ["Only the nearest neighbours are listed, so longer bonds may be left out.", "The remaining notes are on the crystal's structure and ground state.", "Nd is calculated as trivalent, with its 4f electrons held in the core, so their moment and levels are left out. Its PAW file is pslibrary's, regenerated with an added f projector that was set by agreement with VASP."], "caution": "Some of these results are doubtful; see the notes after them.", "values": {"host_band_gap_eV": 1.19, "stable_charges": null, "transition_levels": [{"charges": "+1/-1", "above_valence_band_eV": null, "below_conduction_band_eV": null}]}, "structure": {"origin_choice": 2, "cell": {"a": 8.967, "c": 16.221}, "sites": [["Nd", "4e", 0.75, 0.25, 0.1142], ["Nd", "8g", 0.0408, 0.1517, 0.3774], ["Nd", "8g", 0.0557, 0.1455, 0.8973], ["S", "2a", 0.25, 0.25, 0.25], ["S", "4e", 0.75, 0.25, 0.4342], ["S", "8g", 0.0298, 0.6978, 0.2509], ["S", "8g", 0.049, 0.1517, 0.0737], ["S", "8g", 0.0532, 0.1482, 0.5619], ["S", "8g", 0.0779, 0.612, 0.7501]], "relaxed_in": "r²SCAN", "starting_structure": "a calculated one from the Materials Project"}, "ground_state": {"method": "r²SCAN", "program": "our DFT code", "energy_above_hull_meV_per_atom": 0, "magnetic_order_without_4f_moments": "none"}, "notes_on_the_results": {"notes": ["Charges from +1 to −1 were calculated, in a supercell of 116 atoms whose images lie 12.7 Å apart. There, at one mean-value k-point, away from Γ, VASP relaxed eleven defect structures with PBEsol, and then, with r²SCAN, the best at each charge that the defect held. A relaxation stops, often at its first step in the second functional, once it is predicted to gain under 4 meV more in the first or 8 meV in the second, and that gain is counted. One that runs out of steps may have up to 50 meV left. The size correction (after Kumagai and Oba) uses a static permittivity of 15.8 to 18.9 by axis. Of three sites it is on the one that is lowest at a charge of −1, by 1.30 and 1.78 eV in PBEsol. Its other charges were started only there, and on another site its levels may differ. Of the six sites that S has, only three were calculated.", "VASP then ran HSE06 on two of the defect's structures and on the perfect cell, with the atoms held. Those are the states that were stable in r²SCAN or might become so, and the hybrid hasn't tested any other charge. The valence-band top is the perfect cell's highest level, moved by r²SCAN's step from its k-point to the true top, and the gap of 1.2 eV is HSE06's by our DFT code. The 4f electrons of Nd are held in the core, so any band edge, level or trapping that they would bring is left out.", "As the Fermi level rises through the gap, the defect's charge seems to go from +1 to −1. (+1/−1) isn't settled: at a charge of 0, the search for a trapped hole found only one that has at most a quarter of its orbital on any one atom, and whose depth this method can't give. Whatever that state's energy, the charges +1 and −1 cross 0.42 eV above the valence-band top and 0.78 eV below the conduction-band bottom, so the acceptor level is at least that deep. The charge of +1 may not be stable at all, since the state at a charge of 0 may lie lower.", "Counting from the valence-band top, the study from r²SCAN's energies, in the same gap, has (+1/−1) unsettled at 0.50 eV. Not all of that study's levels are settled.", "At a charge of −1, it has 2 S at 1.74 to 1.82 Å, where S had 1 S at 2.14 Å, and lies 0.6 Å off the site. At a charge of +1, it has 1 S at 1.58 Å, where S had 1 S at 2.14 Å, and lies 0.3 Å off the site.", "At a charge of −1, HSE06 leaves a force of 1.0 eV/Å, net of any in the perfect cell, on an atom, so that state might gain up to some tenths of an eV by relaxing.", "The remaining notes are on the crystal's structure and ground state.", "At its size, the gap in r²SCAN is typically 20 to 40% too narrow, by our tests, and can be under half the real one."], "on_the_method": {"known_error": "Only two deep acceptors' levels were checked, which were 0.06 and 0.13 eV deeper than measured."}}, "run_times": {"this_property": ["Our DFT code, r²SCAN single point (58 atoms, 8 k-points): 35 s on 4 vCPUs (AMD EPYC).", "Our DFT code, HSE06 single point (58 atoms, 4 k-points): 3.5 min on 32 vCPUs (AMD EPYC).", "Our DFT code, r²SCAN single point with band energies (58 atoms, 18 k-points, bands at 4 k-points): 19 s on 16 vCPUs (AMD EPYC).", "Our DFT code, r²SCAN DFPT Γ-point phonons, permittivity and Born charges with their ground state (58 atoms, 36 k-points, 144-point k-mesh for the field's response in a reduced basis): 18 min on one H100 GPU.", "pydefect, finite-size charge corrections, 16 runs: 2 to 5 s each on 4 vCPUs, summing to 43 s.", "Its runs, timed or not, include those on the perfect crystal, and the semilocal search for the defect's structures."]}}